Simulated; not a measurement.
{"formula": "MnFeRhGe", "space_group": "Pmn2_1", "property": "magnetic ground state among collinear orders", "method": {"name": "r²SCAN", "program": "dft", "known_error": "On metals of V to Ni other than oxides and halides in our tests, it told rightly whether a magnet has a net moment or is an antiferromagnet in 82 of 96, made strong magnets' net moments 14% too large on average, and gave moments to 13 of 22 that have no magnetic order. Its competing phases and elements may have used any of our builds. Put on one zero, their energies agreed within 0.13 meV per atom in nine of ten, but about one magnetic run in fifty ended in another state."}, "notes": ["The moments are spins alone, and a site's is that within a sphere whose radius is about 0.4 of its atom's shortest bond.", "r²SCAN puts the magnetic metals Cr, Fe and Co too low in energy beside many of their compounds, so one that has been made can seem unstable, most of all where that element is among its competing phases.", "Plain r²SCAN's moments in the antiferromagnetic metals that we tested were about right where the measured ones are large, but 1 to 2 μB too high where those are about 2 μB or less. Plain r²SCAN also gives moments, small or large, to many metals that have no magnetic order."], "caution": "Some of these results are doubtful; see the notes after them.", "values": {"magnetic_order": "antiferromagnetic", "kind_of_order_is_decided_in_this_method": true, "net_moment_μB_per_formula_unit": 0.0, "site_moments_μB": {"Mn": [3.55, -3.55], "Fe": [2.31, -2.31], "Rh": [0.21, -0.21]}, "list_of_orders_from_another_structure_or_filling": [{"order": "spins opposed in 1/4 of the Fe–Mn pairs at 2.54 Å, half of the Mn–Mn pairs at 4.15 Å, half of the Fe–Fe pairs at 4.15 Å and 3/4 of the Fe–Mn pairs at 4.87 Å (1.7 μB on Fe)", "energy_meV_per_magnetic_atom": -39}, {"order": "spins opposed in half of the Fe–Mn pairs at 2.54 Å, 2/3 of the Mn–Mn pairs at 4.15 Å, 2/3 of the Fe–Fe pairs at 4.15 Å and half of the Fe–Mn pairs at 4.87 Å", "energy_meV_per_magnetic_atom": -30}, {"order": "spins opposed in 1/4 of the Fe–Mn pairs at 2.54 Å, none of the Mn–Mn pairs at 4.15 Å, 5/12 of the Fe–Fe pairs at 4.15 Å and 1/4 of the Fe–Mn pairs at 4.87 Å (1.5 to 2.2 μB on Fe)", "energy_meV_per_magnetic_atom": -27}, {"order": "the ground state's order (spins opposed in 1/4 of the Fe–Mn pairs at 2.54 Å, half of the Mn–Mn pairs at 4.15 Å, half of the Fe–Fe pairs at 4.15 Å and 7/12 of the Fe–Mn pairs at 4.87 Å)", "energy_meV_per_magnetic_atom": -25}, {"order": "parallel spins (0.8 μB on Fe)", "energy_meV_per_magnetic_atom": 0}, {"order": "Fe opposed to Mn (spins opposed in all of the Fe–Mn pairs at 2.54 Å, none of the Mn–Mn pairs at 4.15 Å, none of the Fe–Fe pairs at 4.15 Å and all of the Fe–Mn pairs at 4.87 Å)", "energy_meV_per_magnetic_atom": 100}]}, "structure": {"cell": {"a": 4.11, "b": 4.158, "c": 6.151}, "sites": [["Mn", "2a", 0, 0.2334, 0], ["Fe", "2a", 0, 0.7348, 0.2455], ["Rh", "2a", 0, 0.7403, 0.7504], ["Ge", "2a", 0, 0.2487, 0.4997]], "relaxed_in": "r²SCAN", "starting_structure": "a calculated one from the Open Quantum Materials Database"}, "ground_state": {"method": "r²SCAN", "program": "dft", "energy_above_hull_meV_per_atom": 145}, "notes_on_the_results": {"notes": ["By their coarse meshes of k-points, the list's energies can be several meV off.", "The runs in the list of orders had another structure, spin state or filling of the orbitals than the ground state, so their energies don't measure the coupling of its spins.", "The crystal's relaxation began in space group F-43m with 4 atoms in the primitive cell, and didn't keep that symmetry.", "Spins are opposed in 1/4 of the Fe–Mn pairs at 2.58 Å. The spins form (010) layers 2.1 Å apart, two up and two down. In the usual cubic axes of the undistorted crystal, they are (110) layers.", "This is the lowest state found from 18 collinear starts. The list's distances and energies, per Mn or Fe atom, are from rougher runs with fewer k-points, on the structure to which parallel spins first relaxed. With the two compared states relaxed and with the full k-points, this state lies 23 meV per Mn or Fe atom below parallel spins. The order that is lowest in the list ends 13.1 meV per Mn or Fe atom above this one. The list leaves out further states, from −22 up.", "This order ends lower than in the list, after a relaxation that strains the crystal by up to 4.7% and shifts atoms by up to 0.07 Å.", "Parallel spins gain 45 meV per Mn or Fe atom when they are relaxed from this order's own structure. The comparison of the orders is with that state, on a finer k-mesh than the other final runs', on whose own mesh it lies 23 meV per Mn or Fe atom above this one. Parallel spins lie well away from this order's structure once they have relaxed, so the difference isn't a coupling of the spins alone."]}}